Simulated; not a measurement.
{"fragment": "CHC", "formula": "C2H", "face": "Ru(10-15)", "about": "Part of a network of reactions for the thermal atomic layer deposition of Ru on itself. The slab was cut from the crystal at rev-vdW-DF2's lattice (a = 2.711, c = 4.276 Å), and is 7.2 Å thick, with its lowest 50% of atoms held. It has narrow (0001) terraces, between steps of both close-packed sorts. In rev-vdW-DF2's tests of this slab with Cl, CO and an adatom, a finer k-mesh than the energies' moved an energy of adsorption by up to 0.01 eV (0.6%), a wider cell (where the site was the same) by 0.01 eV (0.6%), and more held layers by 0.13 eV (7.0%), where the percentages are of those energies' mean size.", "method": "Plane-wave PAW DFT. rev-vdW-DF2 made the structures and vibrations, from starts that learned potentials proposed, and r²SCAN+rVV10, optB88-vdW and RPBE are single points on those structures. optB88-vdW is close kin to rev-vdW-DF2, so their agreement shows little, and RPBE has no dispersion, so it binds large fragments too weakly. A star marks what is adsorbed. Each fragment is alone in its cell on a clean face, where a film that grows is crowded and rough. Energies are electronic, with no zero-point energy unless they say so. The slab is Ru80, with its lowest 40 atoms held, in a cell of 1.35 nm² by 22.5 Å, with a dipole correction. Its k-mesh is 2×2 shifted for structures and 3×3 for energies, which are extrapolated from a Gaussian smearing of 0.2 eV. Each energy had a search for lower electronic states. rev-vdW-DF2's also tested for a magnet, and the other methods have spin only where it found one. Free molecules and solids were relaxed in rev-vdW-DF2 too, in cells and meshes of their own, and each method has one cutoff for them and the slab. Atoms count as bonded within 1.22 times the sum of their covalent radii plus 0.1 Å, and hollows of different stacking aren't told apart. Wavenumbers are with the slab held still, so by the reduced mass the stretch of a bond to one of its atoms is too low, by up to about half where that atom is much the lighter.", "search": "The learned potential PET-MAD relaxed 40 starts, which were made by docking it at random sites. It then tried 16 changes to the lowest. Another learned potential relaxed 96 more starts. DFT relaxed 3 of the proposed structures.", "known_errors": ["Against 9 binding energies of H, O and small molecules on Ru, Rh and Ir, derived from measurements, the mean absolute error was 0.33 eV (29% of the mean size) in rev-vdW-DF2, 0.49 (43%) in r²SCAN+rVV10, 0.33 (29%) in optB88-vdW and 0.29 (25%) in RPBE. In rev-vdW-DF2, all of them were too strong. RPBE's error is mostly that of NH₃ and two alkanes, which it binds too weakly or not at all. In rev-vdW-DF2, 7 differences between them of over 0.2 eV (0.61 on average) were 25% off, and 100% had the right sign. So rev-vdW-DF2 missed our pass mark (0.2 eV and 25%, with differences under 50% off and 85% right in sign). Trends between faces are barely tested. No measured case had a halogen, a precursor or a large ligand, or was on Mo or a compound.", "A random 75 early fragments were searched again, about three times as hard and from another seed. In rev-vdW-DF2 that found a state over 0.1 eV lower (3% of a mean formation energy) in 6 of them, by at most 0.8 eV. The larger ones among them had had about 50 to 65 starts on PET-MAD, where later ones have 112."], "formation_energy_eV": {"reaction": "2 CH4(g) → CHC* + 3.5 H2(g)", "rev-vdW-DF2": 1.29, "r²SCAN+rVV10": 1.45, "optB88-vdW": 1.4, "RPBE": 2.06, "range": "0.77 eV, 50% of their mean size (0.16 eV without RPBE)", "signs": "agree"}, "in_rev-vdW-DF2": {"bonded": "C to 3 Ru; C to 2 Ru", "bonds_to_the_slab_Å": {"C1–Ru(s)": [2.02, 2.07, 2.07], "C2–Ru(s)": [2.14, 2.14]}, "own_bonds_Å": {"C1–C2": 1.42, "C2–H3": 1.1}, "bader_charge_e": -0.76, "bader_charges_e": {"C1": -0.5, "C2": -0.33, "H3": 0.07}, "work_function_eV": {"clean": 4.87, "with_it": 4.79}, "d_band_centre_of_the_bonded_atoms_when_clean_eV": -1.45, "largest_move_of_a_slab_atom_Å": 0.14, "wavenumbers_cm-1": "257 354 357 421 484 624 960 1140 2952", "poses_and_their_eV_above_it_on_the_structures_mesh": [["C to 3 Ru; C to 2 Ru", 0.0], ["C to 4 Ru; C to 2 Ru", 0.38], ["C to 4 Ru; C to 2 Ru", 0.48]], "structure_Å": "C1 0.00 0.00 -0.03; C2 1.14 0.12 0.81; H3 1.04 0.11 1.91; Ru(s) 0.15 1.44 -1.51; Ru(s) 0.46 -1.37 -1.51; Ru(s) -1.92 -0.21 -0.62; Ru(s) 2.41 1.58 -0.10; Ru(s) 2.69 -1.03 -0.10"}, "run_times": ["a search for a fragment's poses with the learned potential PET-MAD (83 atoms): 253 s on 16 vCPUs (Intel Xeon).", "relaxations with a learned potential, and not DFT (83 atoms): 11 s on one shared H100.", "rev-vdW-DF2 relaxation of a slab, 4 runs (80 to 83 atoms): 45 to 322 s each on 16 vCPUs (AMD EPYC, Intel Xeon).", "rev-vdW-DF2 single point on a slab, with a search for lower electronic states, 3 runs (80 to 83 atoms): 29 to 684 s each on 16 vCPUs (AMD EPYC).", "r²SCAN+rVV10 single point on a slab, with a search for lower electronic states, 2 runs (80 to 83 atoms): 156 to 251 s each on 16 vCPUs (AMD EPYC).", "optB88-vdW single point on a slab, with a search for lower electronic states, 2 runs (80 to 83 atoms): 54 to 79 s each on 16 vCPUs (AMD EPYC).", "RPBE single point on a slab, with a search for lower electronic states, 2 runs (80 to 83 atoms): 37 to 69 s each on 16 vCPUs (AMD EPYC).", "rev-vdW-DF2 force constants of an adsorbate by finite differences in the DFT code (83 atoms): 383 s on 16 vCPUs (AMD EPYC)."]}